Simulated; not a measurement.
{"formula": "Y2Pd3AlSi4", "space_group": "P-4m2", "property": "relaxed structure and formation energy", "method": {"name": "r²SCAN", "program": "dft", "known_error": "On alloys and other crystals with few anions or none in our tests, it missed measured formation enthalpies by 0.05 eV per atom and volumes by 1.5% on average. Its competing phases and elements may have used any of our builds. Put on one zero, their energies agreed within 0.13 meV per atom in nine of ten, but about one magnetic run in fifty ended in another state."}, "notes": ["A learned potential took the relaxation's first steps, and DFT finished it. No distortion of lower symmetry was looked for, except any that an order of spins or orbitals brings, so the crystal may be unstable against one.", "The hull is built from a list of measured and predicted phases of these elements, in the same method. Most of those were relaxed by a learned potential and then loosely by DFT, which in a few left the potential's cell as it was.", "In our tests the cohesive energies of 22 transition metals missed by 0.4 eV per atom on average, and a compound carries its elements' errors in proportion.", "The states at the Fermi level are averaged over about 0.1 eV.", "A label such as Pd1 counts that element's sites, in the structure's order.", "The formation energy is relative to hcp Y (ferromagnetic in r²SCAN, unlike the real metal; the moments lower that metal by about 40 meV per Y atom), fcc Pd (ferromagnetic in r²SCAN, unlike the real metal; the moments lower that metal by about 10 meV per Pd atom), fcc Al and diamond Si.", "Our list of phases has no other structure of this formula, so none was compared."], "structure": {"cell": {"a": 3.979, "c": 10.816}, "sites": [["Y", "2g", 0, 0.5, 0.2476], ["Pd", "1a", 0, 0, 0], ["Pd", "2g", 0, 0.5, 0.6326], ["Al", "1b", 0.5, 0.5, 0], ["Si", "1c", 0.5, 0.5, 0.5], ["Si", "1d", 0, 0, 0.5], ["Si", "2g", 0, 0.5, 0.8545]], "relaxed_in": "r²SCAN", "before_relaxation": {"source": "a calculated one from the Alexandria database", "space_group": "P-4m2", "cell": {"a": 3.993, "c": 10.914}, "sites": [["Y", "2g", 0, 0.5, 0.2458], ["Pd", "1a", 0, 0, 0], ["Pd", "2g", 0, 0.5, 0.6332], ["Al", "1b", 0.5, 0.5, 0], ["Si", "1c", 0.5, 0.5, 0.5], ["Si", "1d", 0, 0, 0.5], ["Si", "2g", 0, 0.5, 0.8542]]}}, "values": {"formation_energy_eV_per_atom": -0.856, "energy_above_hull_meV_per_atom": 44, "cohesive_energy_eV_per_atom": 5.14, "band_gap_eV": 0.0, "states_at_fermi_level_per_eV_per_atom": 0.26, "unenhanced_sommerfeld_coefficient_mJ_per_K2_per_mol_of_atoms": 0.62, "density_g_per_cm3": 6.17, "volume_Å3_per_atom": 17.12, "magnetic_order": "none", "dimensions_of_bonding": 3, "is_polar": false, "nearest_neighbours_Å": {"Pd–Si": 2.4, "Al–Si": 2.54, "Y–Si": 3.02}, "neighbours": {"Y": "8 Si (4 at 3.02 and 4 at 3.38 Å), 6 Pd (4 at 3.10 and 2 at 3.34 Å) and 2 Al at 3.34 Å", "Pd1": "4 Si at 2.54 Å, 4 Al at 2.81 Å and 4 Y at 3.34 Å", "Pd2": "5 Si (1 at 2.40 and 4 at 2.45 Å) and 4 Y at 3.10 Å", "Al": "4 Si at 2.54 Å, 4 Pd at 2.81 Å and 4 Y at 3.34 Å", "Si1 and Si2": "4 Pd at 2.45 Å, 4 Si at 2.81 Å and 4 Y at 3.38 Å [distorted cuboctahedron]", "Si3": "3 Pd (1 at 2.40 and 2 at 2.54 Å), 2 Al at 2.54 Å and 4 Y at 3.02 Å"}, "shortest_distances_of_other_pairs_Å": {"Y–Y": 3.98, "Pd–Pd": 3.98, "Al–Al": 3.98}, "lowest_mixture_of_other_formulas": [{"formula": "YPdSi2", "space_group": "Pnma", "share_of_atoms": 0.8, "formation_energy_eV_per_atom": -0.893, "structure_is_by_analogy": true}, {"formula": "PdAl", "space_group": "P2_13", "share_of_atoms": 0.2, "formation_energy_eV_per_atom": -0.926, "structure_is_from": "the Materials Project"}], "energy_above_that_mixture_meV_per_atom": 44}, "notes_on_the_results": {"notes": ["No lower state came from starting with parallel or opposed spins."]}, "run_times": {"relaxation_and_ground_state": ["The learned potential PET-MAD, first guess at the structure, which DFT may not use (10 atoms): 11 s on 4 vCPUs (AMD EPYC).", "r²SCAN single point, 11 runs: from 10 s (10 atoms, 196 k-points, light settings) to 50 s (20 atoms, 98 k-points, spin-polarised, light settings) on 4 vCPUs (AMD EPYC), summing to 3.9 min.", "r²SCAN single point, 2 runs (20 atoms, spin-polarised, light settings): 14 s (100 k-points) and 23 s (128 k-points) on 16 vCPUs (AMD EPYC).", "r²SCAN relaxation, 2 runs (10 atoms): 10 s (256 k-points, 5 steps) and 14 s (486 k-points, 6 steps) on 16 vCPUs (AMD EPYC).", "r²SCAN single point with band energies (10 atoms, 256 k-points, bands at 126 k-points): 10 s on 16 vCPUs (AMD EPYC).", "Together these used 35 vCPU-minutes."]}}